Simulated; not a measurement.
{"formula": "C11H9Cl2NO2", "space_group": "P-1", "property": "effective masses", "method": {"name": "r²SCAN+rVV10 without spin–orbit coupling or phonons, as the bare bands' conductivity masses, averaged over each edge's carriers at 300 K", "program": "The DFT code and BoltzTraP2 26.3.1"}, "notes": ["A carrier's mass is the harmonic mean over directions.", "The distance to the next band is the least at one k-point, among the states within 0.1 eV of the edge.", "A density-of-states mass gives the effective density of states at 300 K, and can lie under the conductivity mass where a band isn't parabolic.", "Coordinates of k are in the reciprocal axes of the conventional cell.", "The remaining notes are on the crystal's structure and ground state.", "In a crystal of molecules, the gap in r²SCAN+rVV10 was typically 35 to 45% narrower than by G₀W₀ in our tests."], "values": {"electron_mass_mₑ": 4.1, "electron_masses_by_direction_mₑ": {"at 23° from [110]": 2.5, "at 10° from [111]": 4.0, "at 16° from [1−10]": 13}, "electron_density_of_states_mass_mₑ": 4.0, "effective_density_of_conduction_states_at_300_K_per_cm3": 2e+20, "conduction_bottom_at": "zone-boundary point k = (0, 0.5, 0)", "distance_to_the_next_conduction_band_eV": 0.08, "hole_mass_mₑ": 7.5, "hole_masses_by_direction_mₑ": {"at 17° from the normal to the bc plane": 4.1, "at 4° from b": 7.8, "at 5° from the normal to the ab plane": 39}, "hole_density_of_states_mass_mₑ": 5.7, "effective_density_of_valence_states_at_300_K_per_cm3": 3.4e+20, "valence_top_at": "zone-boundary point k = (0, 0.5, 0)", "distance_to_the_next_valence_band_eV": 0.01}, "structure": {"cell": {"a": 6.4, "b": 7.38, "c": 11.879, "alpha": 95.75, "beta": 100.51, "gamma": 102.67}, "sites": [["C", "2i", 0.0183, 0.3638, 0.3118], ["C", "2i", 0.0267, 0.7234, 0.5927], ["C", "2i", 0.108, 0.2568, 0.9438], ["C", "2i", 0.1412, 0.0675, 0.9134], ["C", "2i", 0.1559, 0.6576, 0.7832], ["C", "2i", 0.2158, 0.2186, 0.8422], ["C", "2i", 0.2342, 0.8291, 0.5916], ["C", "2i", 0.2376, 0.4692, 0.3096], ["C", "2i", 0.3639, 0.7616, 0.7841], ["C", "2i", 0.4, 0.8475, 0.6882], ["C", "2i", 0.4521, 0.2992, 0.8625], ["H", "2i", 0.0005, 0.9564, 0.8707], ["H", "2i", 0.0551, 0.7204, 0.0788], ["H", "2i", 0.1253, 0.5934, 0.8585], ["H", "2i", 0.1227, 0.2134, 0.7557], ["H", "2i", 0.2146, 0.3477, 0.019], ["H", "2i", 0.2647, 0.897, 0.5176], ["H", "2i", 0.2699, 0.023, 0.968], ["H", "2i", 0.3695, 0.4841, 0.3847], ["H", "2i", 0.4941, 0.7778, 0.8594], ["O", "2i", 0.4152, 0.6937, 0.0499], ["O", "2i", 0.4961, 0.6296, 0.2345], ["N", "2i", 0.2727, 0.5395, 0.2185], ["Cl", "2i", 0.1766, 0.2973, 0.53], ["Cl", "2i", 0.3418, 0.015, 0.31]], "relaxed_in": "r²SCAN+rVV10", "starting_structure": "a measured one from the Crystallography Open Database"}, "ground_state": {"method": "r²SCAN+rVV10", "program": "dft", "energy_above_hull_meV_per_atom": 382, "magnetic_order": "none"}, "notes_on_the_results": {"on_the_method": {"known_error": "We have no test on crystals of molecules or on bands as narrow as its electrons' and holes', whose masses depend strongly on the functional, and whose real carriers often hop as small polarons."}}, "run_times": {"this_property": ["r²SCAN+rVV10 single point with band energies, 4 runs (50 atoms, 18 k-points): from 14 s (bands at 58 k-points) to 43 s (bands at 320 k-points) on 16 vCPUs (AMD EPYC), summing to 2.3 min.", "BoltzTraP2, band interpolation and Boltzmann transport (50 atoms, 4 bands, 318 irreducible k-points): 4 s on 4 vCPUs (Intel Xeon).", "Together these used 37 vCPU-minutes."]}}